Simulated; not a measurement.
{"subject": "Diffusion of one Rh adatom at a close-packed step of Ta(110)", "series": ["Adatoms at a close-packed step of Ta(110), in which the adatom changes", "Rh adatoms at a close-packed step of metals' bcc (110) faces, in which the substrate's metal changes"], "substrate": "The cell has Ta₈₀ and one adatom, in 11.37 × 12.28 Å at 90°, and is 25.1 Å high. It was cut from the bcc crystal (a = 3.281 Å in PBEsol), with close-packed rows along x, and its lowest 40 atoms are held. The slab is the vicinal (5 4 1) face, whose straight steps have no kinks and lie only four or five rows apart. The clean slab was relaxed in each semilocal method, also from one random shake, which found nothing lower by over 0.02 eV. No other reconstruction was tried, whatever the real face does.", "method": {"PBEsol": "Plane-wave PAW in the DFT code, with a cutoff of 420 eV (the middle of a smooth one), 3 × 3 k-points centred on Γ, Gaussian smearing of 0.15 eV extrapolated to zero, and a dipole correction. Sites and saddles were run without spin, unless a test of each found a lower magnetic state. Each site and saddle is converged to 0.03 eV/Å on DFT's own forces, and each saddle's DFT curvature along its path is negative or nearly zero, unless a doubt says otherwise. Forces had an SCF tolerance of 1e-6 eV an atom, which is looser than the default. Each energy had the default, and the program's search for lower electronic states. In a magnetic slab that search keeps the order of the slab's moments.", "r²SCAN+rVV10": "Converged in the same way at its own lattice constant (+0.4%), with a cutoff of 450 eV. Its points began at PBEsol's, and it had no search of its own for other sites or paths.", "RPBE": "Converged in the same way at its own lattice constant (+1.8%), with a cutoff of 420 eV. Its points began at PBEsol's, and it had no search of its own for other sites or paths.", "search": "The learned potential PET-MAD-S v1.6.0 and then PET-OMAD-S v1.0.0, corrected to this case's 36 PBEsol points, proposed the structures. From 26 unlike places it found 4 sites and traced 5 paths between sites, and 2 exchanges with one surface atom, of which DFT followed the lowest if it came within about 0.6 eV of the hops. Every energy here is DFT's, but which sites a saddle joins, and the stability of each point in other directions, rest on that corrected potential.", "left_out": "The energies have no zero-point or thermal part, and no spin–orbit coupling. The cell is neutral, and the surface has no defects but those named."}, "known_errors": ["Against 5 measured barriers along steps, r²SCAN+rVV10's median error is 35% (0.27 eV), and against 10 measured Ehrlich–Schwoebel barriers it is 0.15 eV (120% of their mean size), with 0.68 eV the worst. PBEsol's are 39% and 136%, and RPBE's 30% and 98%. Always guessing the median measured value would err by 18% and 0.05 eV (44%), so both miss our marks. It was noticed afterwards that one measured descent probably counts from a trap at the step's brink. Counted so, r²SCAN+rVV10's median error falls to 0.10 eV (85%), which still misses. Real steps have kinks, at which descent can be easier. On flat faces, mostly of metals, r²SCAN+rVV10's barriers have a median error of 26% against 87 measurements, which misses our mark of 20%.", "Against 26 measured adsorption energies of metal atoms, nearly all on metals, r²SCAN+rVV10's median error is 26% (0.53 eV; always guessing the measured median gives 15%), and it binds too strongly in 21. That misses our mark of 10%.", "A harder search from other starts, begun on another potential, was made for 7 random cases of this sort (1 slower one had not ended, and may do worse). It changed none of 27 barriers by over 0.03 eV, and 1 more had a value in only one of the searches. Rearranged structures are only met by chance, and it met one over 0.1 eV below the usual search's lowest in none of those cases.", "In 4 random cases at steps, one more layer with a finer k-mesh and more vacuum changed barriers by a mean of 0.02 eV (4% of their mean size) and at most 0.05 eV, and adsorption energies by a mean of 0.01 eV (1% or less of their mean size) and at most 0.01 eV. It changed one case's Ehrlich–Schwoebel barriers by more, from +0.09 to -0.06 eV by a hop, and from -0.07 to -0.16 by exchange. Wider terraces weren't tried. "], "meanings": "An adsorption energy is from the clean slab and the free atom, and is negative where the atom binds. The terrace's hop runs along the step, between the first and second rows behind the edge's own. A barrier for descending counts from the lowest site at the brink, or from the terrace's if the brink has none. An Ehrlich–Schwoebel barrier is the descent's saddle less that of the terrace's hop. In an exchange the adatom takes the place of an atom of the edge, and pushes it out to the step's foot. Exchange on the terrace and along the foot isn't covered, though on some (100) faces it is the terrace's easier move.", "doubts": ["Some of these results are doubtful; see the notes after them."], "energies_eV": {"barrier for hopping on the terrace": {"PBEsol": 0.629, "r²SCAN+rVV10": 0.634, "RPBE": 0.592}, "barrier for hopping along the step's foot": {"PBEsol": 0.574, "r²SCAN+rVV10": 0.555, "RPBE": 0.518}, "barrier for descending by a hop": {"PBEsol": 1.577, "r²SCAN+rVV10": 1.611, "RPBE": 1.418}, "Ehrlich–Schwoebel barrier, by a hop": {"RPBE": 0.861}, "barrier for descending by exchange": {"PBEsol": 0.873, "r²SCAN+rVV10": 0.906, "RPBE": 1.013}, "Ehrlich–Schwoebel barrier, by exchange": {"RPBE": 0.455}, "energy at the step's foot, from the terrace": {"RPBE": -0.453}, "adsorption energy at the step's foot": {"PBEsol": -7.932, "r²SCAN+rVV10": -7.239, "RPBE": -6.496}}, "agreement_between_methods": ["The barrier for hopping along the step's foot spans 0.056 eV among these 3 methods, or 10% of their mean size.", "The adsorption energy at the step's foot spans 1.436 eV among these 3 methods, or 20% of their mean size.", "Of descent by a hop and descent by exchange, descent by exchange is lower in PBEsol, r²SCAN+rVV10 and RPBE.", "They agree on the sign of each energy that more than one of them gives."], "rates_per_second": {"about": "At 25, 100, 250 and 400 °C, for crossing one copy of that saddle from the site that its barrier counts from, by transition-state theory with no tunnelling or recrossing. Every method takes PBEsol's prefactors, which treat the adatom alone, on a held slab, as a quantum harmonic oscillator. The prefactors haven't been checked against measurements, and an error of 0.1 eV in a barrier changes a rate 49-fold at 25 °C and 5.6-fold at 400 °C.", "hopping on the terrace": {"prefactor": "1.5e12, 1.5e12, 1.5e12, 1.5e12 (from vibrations of 1.5, 3.9 and 6.2 THz at the site, and 3.8 and 6.4 THz across the saddle)", "PBEsol": "3.6e1, 4.9e3, 1.3e6, 3.0e7", "r²SCAN+rVV10": "3.0e1, 4.2e3, 1.2e6, 2.8e7", "RPBE": "1.5e2, 1.6e4, 3.1e6, 5.7e7", "fastest_over_slowest": "5.1, 3.7, 2.5, 2.1"}, "hopping along the step's foot": {"prefactor": "2.1e12, 2.1e12, 2.1e12, 2.1e12 (from vibrations of 2.3, 2.7 and 5.6 THz at the site, and 2.9 and 5.8 THz across the saddle)", "PBEsol": "4.1e2, 3.7e4, 6.2e6, 1.1e8", "r²SCAN+rVV10": "8.7e2, 6.7e4, 9.4e6, 1.5e8", "RPBE": "3.7e3, 2.1e5, 2.1e7, 2.8e8", "fastest_over_slowest": "8.8, 5.7, 3.5, 2.6"}, "descending by a hop": {"prefactor": "1.6e12, 1.6e12, 1.6e12, 1.6e12 (from vibrations of 1.5, 3.8 and 6.3 THz at the site, and 3.6 and 6.2 THz across the saddle)", "PBEsol": "3.5e-15, 8.1e-10, 1.0e-3, 2.5e0", "r²SCAN+rVV10": "9.4e-16, 2.8e-10, 4.8e-4, 1.4e0", "RPBE": "1.7e-12, 1.1e-7, 3.5e-2, 3.9e1", "fastest_over_slowest": "1.8e3, 4.0e2, 72, 28"}, "descending by exchange": {"prefactor": "1.5e12, 1.5e12, 1.5e12, 1.5e12 (assumed to be that for hopping on the terrace, so these rates may be tenfold off or more)", "PBEsol": "2.7e-3, 2.5e0, 6.0e3, 4.5e5", "r²SCAN+rVV10": "7.5e-4, 8.9e-1, 2.9e3, 2.5e5", "RPBE": "1.2e-5, 3.2e-2, 2.7e2, 4.0e4", "fastest_over_slowest": "2.3e2, 78, 22, 11"}}, "sites_and_saddles_in_PBEsol": {"terrace site": {"nearest_neighbours_A": "1 Ta at 2.45, 1 Ta at 2.46, 1 Ta at 2.81, 1 Ta at 2.85", "distance_beyond_the_edge's_row_A": -3.89, "height_over_the_edge's_row_A": 1.86, "most_displaced_atom_of_the_slab": "Ta, by 0.14 Å", "adatom's_Bader_charge_e": -0.9, "adatom's_Hirshfeld_moment_muB": 0.0, "change_in_the_work_function_eV": -0.13, "atoms_around_the_adatom_A": "Rh 0.00 0.00 0.00; Ta -0.95 -1.70 -1.49; Ta 1.02 1.03 -1.99; Ta -1.81 0.98 -1.91; Ta 1.86 -1.61 -1.44; Ta 0.03 -0.73 -3.94"}, "saddle on the terrace": {"energy_over_the_terrace_site_eV": 0.629, "nearest_neighbours_A": "1 Ta at 2.40, 1 Ta at 2.41", "distance_beyond_the_edge's_row_A": -3.86, "height_over_the_edge's_row_A": 1.92, "most_displaced_atom_of_the_slab": "Ta, by 0.24 Å", "adatom's_Bader_charge_e": -0.83, "adatom's_Hirshfeld_moment_muB": 0.0, "change_in_the_work_function_eV": -0.11, "adatom's_rough_share_of_the_motion_along_the_path": 0.93, "atoms_around_the_adatom_A": "Rh 0.00 0.00 0.00; Ta 0.50 -1.74 -1.58; Ta -0.51 1.09 -2.08; Ta -2.30 -1.57 -1.46; Ta 2.29 0.96 -1.94; Ta 3.32 -1.66 -1.54; Ta -3.34 1.03 -2.04"}, "site at the brink": {"energy_over_the_terrace_site_eV": 0.044, "nearest_neighbours_A": "1 Ta at 2.43, 1 Ta at 2.47, 1 Ta at 2.77, 1 Ta at 2.89", "distance_beyond_the_edge's_row_A": -1.13, "height_over_the_edge's_row_A": 1.81, "most_displaced_atom_of_the_slab": "Ta, by 0.16 Å", "adatom's_Bader_charge_e": -0.89, "adatom's_Hirshfeld_moment_muB": 0.0, "change_in_the_work_function_eV": -0.07, "atoms_around_the_adatom_A": "Rh 0.00 0.00 0.00; Ta -0.93 -1.60 -1.57; Ta 0.91 1.14 -1.99; Ta 1.91 -1.37 -1.47; Ta -1.92 1.03 -1.90; Ta -0.02 -0.67 -3.94"}, "saddle of the descent by a hop": {"energy_over_the_terrace_site_eV": 1.622, "nearest_neighbours_A": "2 Ta at 2.38", "distance_beyond_the_edge's_row_A": 0.88, "height_over_the_edge's_row_A": 1.61, "most_displaced_atom_of_the_slab": "Ta, by 0.10 Å", "adatom's_Bader_charge_e": -0.67, "adatom's_Hirshfeld_moment_muB": 0.0, "change_in_the_work_function_eV": -0.02, "adatom's_rough_share_of_the_motion_along_the_path": 0.9, "atoms_around_the_adatom_A": "Rh 0.00 0.00 0.00; Ta 1.49 0.58 -1.76; Ta -1.53 0.55 -1.75; Ta 0.34 -1.33 -3.46; Ta 0.37 3.12 -2.11; Ta -0.50 1.35 -4.08"}, "saddle of the descent by exchange": {"energy_over_the_terrace_site_eV": 0.917, "nearest_neighbours_A": "1 Ta at 2.36, 1 Ta at 2.48, 1 Ta at 2.72, 1 Ta at 2.82", "distance_beyond_the_edge's_row_A": -0.71, "height_over_the_edge's_row_A": 0.71, "most_displaced_atom_of_the_slab": "Ta, by 1.55 Å, with its neighbours 1 Rh at 2.36, 1 Ta at 2.59, 1 Ta at 2.61, 1 Ta at 2.84 Å", "adatom's_Bader_charge_e": -1.11, "adatom's_Hirshfeld_moment_muB": 0.0, "change_in_the_work_function_eV": 0.02, "adatom's_rough_share_of_the_motion_along_the_path": 0.61, "atoms_around_the_adatom_A": "Rh 0.00 0.00 0.00; Ta 0.34 -2.31 -0.37; Ta -1.19 1.91 -1.04; Ta 1.82 1.78 -0.95; Ta 0.78 -0.09 -2.71; Ta -2.78 -0.76 -0.63; Ta 2.81 -0.92 -0.55; Ta -2.05 0.02 -2.97; Ta -1.18 -2.72 -2.42; Ta 1.82 -2.78 -2.47"}, "site at the step's foot": {"nearest_neighbours_A": "1 Ta at 2.43, 1 Ta at 2.64, 1 Ta at 2.67, 1 Ta at 2.83", "distance_beyond_the_edge's_row_A": 2.51, "height_over_the_edge's_row_A": -0.26, "most_displaced_atom_of_the_slab": "Ta, by 0.15 Å", "adatom's_Bader_charge_e": -1.0, "adatom's_Hirshfeld_moment_muB": 0.0, "change_in_the_work_function_eV": 0.04, "atoms_around_the_adatom_A": "Rh 0.00 0.00 0.00; Ta 0.97 0.68 -2.12; Ta -0.85 2.50 -0.14; Ta -0.92 -2.00 -1.51; Ta -1.93 0.65 -1.96; Ta 1.94 2.40 -0.22; Ta 1.92 -1.97 -1.52; Ta 0.00 -1.09 -4.05; Ta 0.00 3.30 -2.58"}, "saddle along the step's foot": {"energy_over_the_terrace_site_eV": -0.065, "nearest_neighbours_A": "1 Ta at 2.39, 1 Ta at 2.58, 1 Ta at 2.63", "distance_beyond_the_edge's_row_A": 2.52, "height_over_the_edge's_row_A": -0.22, "most_displaced_atom_of_the_slab": "Ta, by 0.23 Å", "adatom's_Bader_charge_e": -0.95, "adatom's_Hirshfeld_moment_muB": 0.0, "change_in_the_work_function_eV": 0.05, "adatom's_rough_share_of_the_motion_along_the_path": 0.91, "atoms_around_the_adatom_A": "Rh 0.00 0.00 0.00; Ta -0.40 0.73 -2.24; Ta 0.67 2.48 -0.20; Ta 0.65 -2.01 -1.58; Ta 2.44 0.64 -1.98; Ta -2.17 -1.97 -1.54; Ta -2.16 2.56 -0.23; Ta -3.22 0.67 -2.02"}}, "clean_surface": {"work_function_eV": {"PBEsol": 4.48, "r²SCAN+rVV10": 4.53, "RPBE": 4.24}, "largest_Hirshfeld_moment_of_an_atom_muB": {"PBEsol": 0.0, "r²SCAN+rVV10": 0.38, "RPBE": 0.0}}, "free_atom": {"moment_muB": {"PBEsol": 3.0, "r²SCAN+rVV10": 3.0, "RPBE": 3.0}}, "notes_on_the_results": {"doubts": ["For the terrace site, saddle on the terrace and saddle of the descent by a hop, the program warned in r²SCAN+rVV10 that it couldn't confirm the electronic state as the lowest.", "The clean slab is magnetic in r²SCAN+rVV10 (up to 0.38 μB on an atom), but not in PBEsol and RPBE. That magnetism may be an error of the functional, which its values then carry."]}, "run_times": ["r²SCAN+rVV10 relaxation of a bulk metal in the DFT code (1 atoms): 12 s on 8 vCPUs (AMD EPYC).", "r²SCAN+rVV10 relaxation of a clean slab (80 atoms): 391 s on one H100.", "PBEsol relaxation of a bulk metal in the DFT code (1 atoms): 8 s on 8 vCPUs (AMD EPYC).", "PBEsol relaxation of a clean slab, 2 runs (80 atoms): 20 to 40 s each on one H100.", "search for sites and paths on the learned potential PET-MAD-S v1.6.0 (81 atoms): 238 s on 8 vCPUs (Intel Xeon).", "PBEsol single points that steer the search in the DFT code, 7 runs (81 atoms): 13 to 31 s each on one H100.", "search for sites and paths on the learned potential PET-OMAD-S v1.0.0, corrected to the DFT points so far, 4 runs (81 atoms): 161 to 336 s each on 8 vCPUs (AMD EPYC, Intel Xeon).", "PBEsol points that settle a minimum, and its search for lower states, in the DFT code, 3 runs (81 atoms): 51 to 63 s each on one H100.", "PBEsol points that settle a saddle, and its search for lower states, in the DFT code, 4 runs (81 atoms): 50 to 72 s each on one H100.", "PBEsol single point of a clean slab, with the search for lower states, in the DFT code (80 atoms): 34 s on one H100.", "PBEsol states of a free atom in the DFT code (1 atoms): 15 s on 8 vCPUs (AMD EPYC).", "PBEsol single points for the adatom's vibrations in the DFT code, 6 runs (81 atoms): 29 to 55 s each on one H100.", "r²SCAN+rVV10 single point of a clean slab, with the search for lower states, in the DFT code (80 atoms): 180 s on one H100.", "r²SCAN+rVV10 states of a free atom in the DFT code (1 atoms): 35 s on 8 vCPUs (AMD EPYC).", "r²SCAN+rVV10 points that settle a minimum, and its search for lower states, in the DFT code, 3 runs (81 atoms): 191 to 301 s each on one H100.", "r²SCAN+rVV10 points that settle a saddle, and its search for lower states, in the DFT code, 4 runs (81 atoms): 204 to 330 s each on one H100.", "RPBE relaxation of a bulk metal in the DFT code (1 atoms): 9 s on 8 vCPUs (AMD EPYC).", "RPBE relaxation of a clean slab, 2 runs (80 atoms): 24 to 44 s each on one H100.", "RPBE single point of a clean slab, with the search for lower states, in the DFT code (80 atoms): 39 s on one H100.", "RPBE states of a free atom in the DFT code (1 atoms): 13 s on 8 vCPUs (AMD EPYC).", "RPBE points that settle a minimum, and its search for lower states, in the DFT code, 3 runs (81 atoms): 51 to 78 s each on one H100.", "RPBE points that settle a saddle, and its search for lower states, in the DFT code, 4 runs (81 atoms): 58 to 79 s each on one H100."]}